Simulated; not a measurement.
{"formula": "Mg2IrGa3", "space_group": "P6_3/mmc", "property": "Bader charges", "method": {"name": "r²SCAN, with Bader's analysis of the density", "program": "our DFT code", "known_error": "In our tests on over 100 crystals, our DFT code's and VASP's mean charges of an element differed by 0.01 e in the median, and by about 0.3 e at most, in perchlorates, where our DFT code's match a calculation with all the electrons."}, "notes": ["A Bader charge is not an oxidation state: in a salt it's usually smaller, and in an alloy it also counts how the atoms share the space.", "Our own script averages the atoms' charges, and gives any maximum of the density on a bond between two like atoms of a non-metal or metalloid to those atoms.", "Electrons between the atoms, as in an electride, count as an atom's unless the density has a maximum there.", "The values leave out spin–orbit coupling."], "structure": {"cell": {"a": 5.157, "c": 8.516}, "sites": [["Mg", "4f", "1/3", "2/3", 0.0536], ["Ir", "2a", 0, 0, 0], ["Ga", "6h", 0.833, 0.666, 0.25]], "relaxed_in": "r²SCAN", "starting_structure": "a calculated one from the Alexandria database"}, "values": {"mean_charges_e": {"Mg": 1.61, "Ir": -2.21, "Ga": -0.34}, "mean_basin_volumes_Å3": {"Mg": 6.2, "Ir": 29.5, "Ga": 18.7}}, "ground_state": {"method": "r²SCAN", "program": "our DFT code", "energy_above_hull_meV_per_atom": 13, "magnetic_order": "none"}, "run_times": {"this_property": ["Our DFT code, r²SCAN single point with Bader charges (12 atoms, 600 k-points): 39 s on 4 vCPUs (AMD EPYC)."]}}